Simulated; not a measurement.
{"formula": "YSi3N5", "space_group": "P2_12_12_1", "property": "Seebeck coefficient against doping and temperature", "of": {"carriers": "holes"}, "method": {"name": "Boltzmann equation at a constant relaxation time, on r²SCAN's bands with spin–orbit coupling", "program": "The DFT code and BoltzTraP2 26.3.1", "known_error": "In our only tests with gaps over 1 eV in r²SCAN, on three oxides and TiCoSb, whose gaps reach 2.2 eV, it fell short of all 14 measured coefficients, typically by a third. Our checks add no k-points between the lines that a note describes, so a value can occasionally be off by several times what they show, above all where many bands cross near an edge, as in a supercell."}, "notes": ["Each mass is that of one parabolic band with as many holes and the same conductivity or Seebeck coefficient.", "The values without an axis are for grains of all orientations side by side.", "While one sign of carrier conducts, the coefficient depends on how the relaxation time changes with energy, and not on its length. The second set of values has scattering in proportion to the density of states, which in doped crystals missed measurements by more, nearly always falling short, and sometimes had the wrong sign.", "Doping only moves the Fermi level in the static crystal's bands, which is crude at 10²¹ per cm³. Phonon drag and polarons are left out, and whether the crystal can be so doped or so heated isn't calculated.", "The remaining notes are on the crystal's structure and ground state.", "The gap in r²SCAN is typically 20 to 30% too narrow, by our tests."], "caution": "Some of these results are doubtful; see the notes after them.", "structure": {"cell": {"a": 4.715, "b": 7.74, "c": 11.158}, "sites": [["Y", "4a", 0.0034, 0.0536, 0.3201], ["Si", "4a", 0.0039, 0.7914, 0.5824], ["Si", "4a", 0.0318, 0.6626, 0.8354], ["Si", "4a", 0.0412, 0.9634, 0.0399], ["N", "4a", 0.0782, 0.8431, 0.9163], ["N", "4a", 0.1812, 0.8819, 0.1693], ["N", "4a", 0.183, 0.7045, 0.6994], ["N", "4a", 0.2048, 0.4782, 0.9002], ["N", "4a", 0.2275, 0.1452, 0.9839]], "relaxed_in": "r²SCAN", "starting_structure": "a guess, made by putting other elements into another crystal's structure, and relaxing or resizing it with learned potentials"}, "values": {"net_doping_per_cm3": [1e+18, 1e+19, 1e+20, 1e+21], "seebeck_coefficient_microvolt_per_K": {"300 K": [734, 535, 337, 143], "600 K": [786, 588, 389, 190], "900 K": [814, 616, 418, 218]}, "seebeck_coefficient_with_scattering_by_density_of_states_microvolt_per_K": {"300 K": [705, 506, 308, 114], "600 K": [768, 570, 372, 176], "900 K": [805, 606, 408, 211]}, "seebeck_coefficient_by_axis_microvolt_per_K": {"a": {"300 K": [757, 559, 361, 167], "600 K": [809, 611, 412, 212], "900 K": [836, 637, 438, 239]}, "b": {"300 K": [755, 556, 358, 160], "600 K": [802, 604, 405, 205], "900 K": [830, 631, 432, 233]}, "c": {"300 K": [719, 521, 322, 128], "600 K": [770, 572, 373, 174], "900 K": [797, 598, 400, null]}}, "conductivity_over_relaxation_time_1e18_per_ohm_m_s": {"300 K": [0.0058, 0.058, 0.57, 5.2], "600 K": [0.0042, 0.042, 0.42, 3.8], "900 K": [0.0032, 0.032, 0.32, 3.0]}, "conductivity_over_relaxation_time_by_axis_1e18_per_ohm_m_s": {"a": {"300 K": [0.0018, 0.018, 0.18, 1.8], "600 K": [0.0016, 0.016, 0.16, 1.5], "900 K": [0.0013, 0.013, 0.13, 1.3]}, "b": {"300 K": [0.0052, 0.052, 0.53, 5.3], "600 K": [0.0044, 0.044, 0.44, 4.2], "900 K": [0.0036, 0.036, 0.36, 3.4]}, "c": {"300 K": [0.01, 0.1, 1.0, 8.7], "600 K": [0.0066, 0.066, 0.65, 5.8], "900 K": [0.0047, 0.047, 0.46, null]}}, "fermi_level_below_the_valence_band_top_eV": {"300 K": [-0.17, -0.11, -0.05, 0.03], "600 K": [-0.38, -0.26, -0.14, -0.01], "900 K": [-0.61, -0.44, -0.26, -0.07]}, "conductivity_mass_in_electron_masses": {"300 K": [4.9, 4.9, 4.9, 5.4], "600 K": [6.7, 6.7, 6.8, 7.4], "900 K": [8.8, 8.8, 8.8, 9.5]}, "seebeck_mass_in_electron_masses": {"300 K": [6.4, 6.4, 6.4, 5.7], "600 K": [4.8, 4.8, 4.8, 4.4], "900 K": [4.0, 4.0, 4.0, 3.7]}, "highest_power_factor_over_relaxation_time_1e10_W_per_m_K2_s": {"300 K": 11, "600 K": 14, "900 K": 14}, "doping_at_that_power_factor_per_cm3": {"300 K": 7e+20, "600 K": 1e+21, "900 K": 1e+21}, "seebeck_coefficient_at_that_power_factor_microvolt_per_K": {"300 K": 178, "600 K": 190, "900 K": 218}, "gap_of_these_bands_eV": 4.32}, "ground_state": {"method": "r²SCAN", "program": "dft", "energy_above_hull_meV_per_atom": 31, "magnetic_order": "none"}, "notes_on_the_results": {"notes": ["The bands have a gap of 4.32 eV, against a gap of 4.32 eV without spin–orbit coupling.", "Within 0.3 eV of their top, the valence bands have maxima at Γ (one valley), at the zone-boundary point k = (0.5, 0, 0) (one valley, 0.07 eV lower), at the zone-boundary point k = (0, 0.5, 0) (one valley, in one spin–orbit branch, 0.10 eV lower), at a point near k = (0.18, 0.5, 0.5) (2 valleys, in one spin–orbit branch, 0.21 eV lower) and further off at other points. Here k is in the reciprocal axes of the conventional cell. Valleys with a barrier of under 15 meV between them count as one. Where the coupling parts the spins, a valley that is named for a point may lie beside it. Where two bands cross, the interpolation can make the crossing look like a valley.", "The sums count the calculated bands' states within 1.2 eV of the band edges, with BoltzTraP2's limit on the Fermi function's argument (fd._FD_XMAX) set to 60. For the second set, our script finds the mean squared velocity at each energy in bins of 0.005 meV, on up to eight randomly shifted k-meshes.", "BoltzTraP2 interpolated the bands from 277 k-points that symmetry leaves distinct, and misses further points near the edges by about 2 meV. The crystal's lattice planes lie up to 11.2 Å apart, so each k-point near a band edge was put on a line of 12 across the zone, at right angles to those planes. As a check, the sums were repeated with lines of half as many, and with a Fourier series that is smoother from one line to the next, each time with other random shifts. That changes the given tables of Seebeck coefficients and conductivities by 5% or less, with a coefficient's size taken as at least 86 μV/K and at most 500. Any that it changes by over 5%, or doesn't give, is null, as is an axis's coefficient wherever its conductivity is. So is any mass or power factor that rests on one, or itself changes by over 10%, or whose best doping isn't settled.", "The highest power factor is sought among the dopings of 10¹⁷ to 10²¹ per cm³ that give the coefficient the carriers' own sign, and leave the Fermi level within 0.5 eV of the gap. At 600 and 900 K it is still rising at one of those limits."]}, "run_times": {"this_property": ["r²SCAN+SOC single point with band energies, 3 runs (36 atoms, 30 k-points): from 32 s (bands at 14 k-points) to 1.9 min (bands at 102 k-points) on 16 vCPUs (AMD EPYC), summing to 3.3 min.", "r²SCAN+SOC single point with band energies (36 atoms, 30 k-points, bands at 173 k-points): 7.0 min on 16 vCPUs (Intel Xeon).", "BoltzTraP2, band interpolation and Boltzmann transport, 3 runs (36 atoms, 48 bands): from 20 s to 32 s (both of those: 277 irreducible k-points) on 4 vCPUs (AMD EPYC), summing to 81 s.", "BoltzTraP2, band interpolation and search for valleys (36 atoms, 48 bands, 110 irreducible k-points): 4 s on 4 vCPUs (AMD EPYC).", "Together these used 2.9 vCPU-hours."]}}